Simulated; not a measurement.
{"material": "amorphous SiO₂/largely crystalline HfO₂ with an oxide layer of 75% Al and 25% Sn", "family": "dipole layers between amorphous silica and largely crystalline hafnia", "design": {"dopant": "Sn", "codopant": "Al", "share": 75}, "added_cations_1e14_per_cm2": {"Al": 5.44, "Sn": 1.81}, "method": "Learned potentials made this structure. NEP89 quenched the two films, and PET-MAD relaxed them, and then, with every mass set to 25 u, melted the middle of the stack at 5000 K, held it at 3200 K for 4.5 ps, cooled it to 1400 K in 9 ps and then to 100 K, and relaxed it. r²SCAN at 500 eV (PAW, Γ point, dipole correction) then relaxed it for up to 12 steps, towards 0.12 eV/Å. Atoms tagged 0 stayed where the potentials put them, and those tagged 2 moved as one body. The undoped stacks' and crystalline oxides' values were calculated beforehand in the DFT code, with the same PAW files. A threshold shift is the vacuum step of a blank, which is the same stack with a layer of HfO₂, less this stack's.", "check_against_measurements": "This method missed its check: for six elements, differences between mean shifts were 0.32 V off, where 0.25 was allowed and predicting no change gives 0.44. That supports a large change's direction, and not its size. The other quantities are unchecked. Measured with Al alone, in other stacks: +40 mV for each 10¹⁴/cm² (Suarez-Segovia et al., IEEE Electron Device Letters), and +0.12 V for 0.56 nm of its oxide (Zheng et al., IEEE Transactions on Electron Devices, 2022). No measured shift was compared for Sn.", "limits": "There is no silicon channel, gate metal or fixed charge, and the layer was put at the interface by hand. The potentials have no explicit long-range electrostatics. PET-MAD's energies favour large dipoles more than r²SCAN's do, so it probably exaggerates differences between layers. The slab's free faces can set its gap. The melt's height is fixed by an assumed volume for each oxide, which the added thickness mostly repeats.", "note": "This is one small glass. Its step scatters from glass to glass by 0.6 to 1.2 V, depending on the layer, so only the mean of many is a prediction. A state's shares are as the DFT code divides it among the atoms, and another division would give other shares.", "zero_of_the_shifts": "The blank only adds HfO₂ to HfO₂, which should shift nothing, yet its vacuum step lies 0.26 ± 0.05 V from that of the stack with no layer, for an unknown cause. So the zero of these shifts is unsure by about that much, and those from the blank were mostly more negative than the measured ones. This layer's mean shift is negative from the blank and positive from the stack with no layer, so the calculation doesn't show which way it moves a threshold.", "threshold_shift_of_all_cells_V": {"mean": -0.05, "standard_error": 0.076, "cells": 117, "mean_from_the_stack_with_no_layer": 0.253}, "r2SCAN": {"vacuum_step_hafnia_less_silica_eV": -2.399, "slab_gap_eV": 2.103, "highest_filled_state_shares": {"Si": 0.01, "O": 0.95, "Hf": 0.0, "Sn": 0.0, "Al": 0.03}, "lowest_empty_state_shares": {"Si": 0.0, "O": 0.52, "Hf": 0.04, "Sn": 0.43, "Al": 0.01}, "threshold_shift_V": 0.926, "largest_force_left_eV_per_angstrom": 0.105, "dopants": {"Al": {"effective_coordination_number": 3.8, "oxygen_bond_angstrom": 1.762, "share_of_its_oxygens_on_Si": 0.39, "share_of_its_oxygens_on_Hf": 0.33}, "Sn": {"effective_coordination_number": 4.21, "oxygen_bond_angstrom": 1.995, "share_of_its_oxygens_on_Si": 0.56, "share_of_its_oxygens_on_Hf": 0.33}}, "Si_O_Si_bridges": 41, "oxygens_on_one_Si": 14, "O_O_bonds": 0}, "structure_from_the_learned_potentials": {"cell_angstrom": [10.5, 10.5, 29.0], "elements": "Si Si O O O O O Si O O Si O O O Si O O O Si O O Si Si O O O O Si O O O O Si O Si O Si O Si O O O O O Si O Si Si Si O O Si Si O O O O O O Si O O O O O Si O Si Si O Si O O O O Hf O Hf Hf Hf O O O O O O Hf Hf Hf O O O Hf Hf Hf O O O O O Hf O O O O Hf Hf O O Hf O Hf O O O Hf Hf O O O Hf Hf O O Hf O Hf Hf O Hf O Hf O O O O O O O O O O O O Sn Al O O Al Al O O O Sn O O Al O Al O Al O O O O", "tags": "000111010100000011001001000110110001111011011111100000000101101100010110222122122112112112122112112122221111222212121212121111222122111111112222111111111111111111111", "positions_angstrom": [[7.484, 8.54, 6.429], [7.099, 0.85, 6.417], [1.597, 6.34, 6.086], [5.892, 1.177, 12.248], [3.538, 2.049, 13.08], [7.882, 9.934, 11.785], [4.735, 9.194, 9.095], [3.706, 8.478, 11.766], [6.748, 2.186, 5.551], [8.913, 7.772, 10.862], [2.865, 2.581, 6.554], [6.34, 3.605, 7.661], [8.898, 7.745, 6.475], [1.711, 3.65, 6.117], [1.023, 4.974, 6.728], [5.766, 0.5, 7.317], [3.662, 5.418, 15.087], [7.902, 4.577, 12.332], [5.43, 6.338, 6.192], [4.28, 2.982, 5.914], [5.378, 3.758, 12.219], [6.027, 9.98, 8.567], [9.657, 0.68, 8.247], [0.0, 9.54, 11.968], [5.428, 6.012, 7.807], [2.886, 7.628, 8.043], [1.308, 4.886, 8.33], [4.701, 2.28, 12.025], [6.29, 6.365, 11.877], [9.919, 5.189, 6.536], [6.504, 0.249, 9.881], [9.894, 2.738, 11.774], [6.574, 5.019, 8.444], [10.076, 2.051, 9.042], [5.82, 3.424, 6.12], [1.583, 2.831, 10.362], [6.346, 10.339, 11.45], [2.243, 4.932, 12.612], [2.749, 5.653, 11.27], [6.456, 7.503, 5.762], [4.138, 2.148, 10.5], [10.016, 4.596, 10.023], [7.07, 8.876, 7.977], [2.832, 8.939, 13.035], [6.443, 4.784, 11.586], [6.529, 4.604, 9.982], [10.284, 6.519, 14.79], [0.858, 8.683, 16.296], [9.235, 9.385, 10.98], [3.097, 2.569, 8.153], [2.08, 8.963, 5.957], [1.762, 10.338, 6.787], [2.645, 7.499, 6.438], [8.332, 1.097, 7.437], [2.472, 10.2, 8.231], [7.482, 9.965, 5.617], [10.321, 6.966, 8.487], [2.738, 8.908, 10.506], [4.007, 6.961, 5.749], [0.482, 5.77, 9.417], [2.42, 9.238, 16.3], [2.395, 1.121, 6.033], [9.447, 10.079, 9.487], [3.409, 4.616, 10.173], [0.201, 0.15, 7.117], [9.241, 6.435, 7.366], [7.943, 5.784, 8.057], [10.477, 3.016, 10.299], [3.154, 8.936, 8.965], [1.443, 6.345, 10.554], [3.041, 3.068, 9.721], [5.884, 4.93, 5.464], [5.65, 4.194, 21.519], [5.652, 7.695, 21.512], [8.178, 0.701, 21.713], [0.129, 7.585, 19.468], [8.175, 7.699, 21.71], [4.394, 0.694, 23.096], [5.573, 0.613, 19.362], [9.643, 4.197, 23.108], [2.924, 7.692, 21.703], [7.685, 7.895, 13.992], [4.266, 4.629, 17.912], [0.403, 0.708, 21.515], [9.931, 9.336, 16.537], [1.438, 5.924, 19.87], [4.395, 4.193, 23.102], [8.252, 2.514, 18.289], [2.934, 9.171, 18.45], [5.684, 2.447, 23.476], [6.898, 9.452, 16.222], [0.399, 4.195, 21.525], [9.644, 7.698, 23.097], [8.134, 5.861, 17.502], [0.389, 4.218, 19.245], [3.244, 2.44, 23.531], [1.171, 7.817, 17.71], [9.627, 2.6, 19.727], [0.435, 9.449, 23.459], [4.432, 10.44, 17.697], [1.812, 9.445, 21.992], [0.402, 7.694, 21.515], [2.928, 0.698, 21.706], [3.245, 9.443, 23.517], [6.374, 5.938, 19.809], [0.237, 0.688, 19.381], [5.57, 4.088, 19.348], [0.901, 5.433, 15.269], [8.494, 5.953, 23.53], [9.647, 0.699, 23.1], [5.654, 0.705, 21.517], [1.808, 2.445, 22.005], [9.223, 6.516, 16.004], [5.683, 9.446, 23.464], [4.366, 2.315, 19.156], [7.06, 5.947, 22.002], [2.816, 2.282, 17.884], [8.175, 4.198, 21.722], [1.429, 3.667, 17.487], [3.245, 5.948, 23.528], [5.845, 7.872, 19.405], [7.062, 9.449, 22.0], [1.681, 2.534, 19.76], [9.642, 9.389, 19.326], [8.274, 9.724, 17.646], [9.504, 0.999, 17.798], [4.392, 7.692, 23.092], [1.807, 5.942, 22.004], [8.496, 9.448, 23.528], [4.518, 6.112, 16.607], [0.434, 5.95, 23.476], [7.06, 2.449, 22.007], [4.26, 7.56, 18.072], [9.483, 5.956, 19.098], [4.386, 9.4, 19.86], [6.83, 2.472, 19.891], [7.0, 4.154, 17.905], [7.005, 0.912, 17.934], [6.924, 9.566, 19.829], [1.574, 9.315, 19.922], [8.496, 2.447, 23.536], [5.683, 5.946, 23.468], [0.436, 2.444, 23.479], [2.924, 4.194, 21.719], [4.261, 10.023, 15.751], [9.298, 3.772, 13.031], [0.647, 7.966, 14.78], [6.448, 6.396, 16.224], [1.201, 9.534, 13.191], [6.612, 8.003, 15.295], [9.78, 6.053, 13.322], [4.819, 8.247, 15.18], [3.774, 6.858, 11.624], [8.118, 6.88, 12.425], [9.519, 4.013, 17.4], [1.335, 0.374, 14.22], [2.302, 4.737, 14.308], [1.849, 0.565, 18.119], [2.421, 1.683, 14.338], [3.54, 1.379, 15.76], [0.252, 3.795, 15.927], [9.536, 3.489, 14.691], [1.728, 3.168, 14.938], [7.591, 7.73, 18.211], [5.198, 9.195, 11.773]]}, "structure_after_r2SCAN": {"cell_angstrom": [10.5, 10.5, 29.0], "elements": "Si Si O O O O O Si O O Si O O O Si O O O Si O O Si Si O O O O Si O O O O Si O Si O Si O Si O O O O O Si O Si Si Si O O Si Si O O O O O O Si O O O O O Si O Si Si O Si O O O O Hf O Hf Hf Hf O O O O O O Hf Hf Hf O O O Hf Hf Hf O O O O O Hf O O O O Hf Hf O O Hf O Hf O O O Hf Hf O O O Hf Hf O O Hf O Hf Hf O Hf O Hf O O O O O O O O O O O O Sn Al O O Al Al O O O Sn O O Al O Al O Al O O O O", "tags": "000111010100000011001001000110110001111011011111100000000101101100010110222122122112112112122112112122221111222212121212121111222122111111112222111111111111111111111", "positions_angstrom": [[7.484, 8.54, 6.429], [7.099, 0.85, 6.417], [1.597, 6.34, 6.086], [5.926, 1.14, 12.239], [3.535, 1.998, 12.935], [7.948, 9.92, 11.76], [4.735, 9.194, 9.095], [3.791, 8.484, 11.733], [6.748, 2.186, 5.551], [8.93, 7.75, 10.754], [2.865, 2.581, 6.554], [6.34, 3.605, 7.661], [8.898, 7.745, 6.475], [1.711, 3.65, 6.117], [1.023, 4.974, 6.728], [5.766, 0.5, 7.317], [3.841, 5.367, 14.844], [7.963, 4.566, 12.259], [5.43, 6.338, 6.192], [4.28, 2.982, 5.914], [5.425, 3.721, 12.229], [6.027, 9.98, 8.567], [9.657, 0.68, 8.247], [0.068, 9.456, 11.884], [5.428, 6.012, 7.807], [2.886, 7.628, 8.043], [1.308, 4.886, 8.33], [4.756, 2.252, 11.96], [6.312, 6.334, 11.944], [9.919, 5.189, 6.536], [6.536, 0.254, 9.865], [9.978, 2.75, 11.774], [6.574, 5.019, 8.444], [10.076, 2.051, 9.042], [5.82, 3.424, 6.12], [1.634, 2.835, 10.341], [6.417, 10.324, 11.424], [2.286, 4.891, 12.476], [2.797, 5.672, 11.175], [6.456, 7.503, 5.762], [4.221, 2.173, 10.43], [10.056, 4.606, 10.046], [7.07, 8.876, 7.977], [2.974, 9.008, 13.027], [6.464, 4.764, 11.589], [6.529, 4.623, 9.986], [10.443, 6.511, 14.588], [1.061, 8.727, 16.016], [9.276, 9.356, 10.93], [3.097, 2.569, 8.153], [2.08, 8.963, 5.957], [1.762, 10.338, 6.787], [2.645, 7.499, 6.438], [8.332, 1.097, 7.437], [2.472, 10.2, 8.231], [7.482, 9.965, 5.617], [10.321, 6.966, 8.487], [2.772, 8.927, 10.521], [4.007, 6.961, 5.749], [0.495, 5.781, 9.405], [2.635, 9.239, 16.022], [2.395, 1.121, 6.033], [9.459, 10.066, 9.458], [3.464, 4.64, 10.088], [0.201, 0.15, 7.117], [9.241, 6.435, 7.366], [7.943, 5.784, 8.057], [10.526, 3.014, 10.284], [3.154, 8.936, 8.965], [1.488, 6.385, 10.502], [3.086, 3.081, 9.693], [5.884, 4.93, 5.464], [5.862, 4.262, 21.211], [5.864, 7.763, 21.205], [8.39, 0.769, 21.406], [0.315, 7.662, 19.174], [8.387, 7.767, 21.402], [4.606, 0.762, 22.789], [5.776, 0.662, 19.04], [9.855, 4.265, 22.8], [3.136, 7.759, 21.396], [7.983, 7.852, 13.851], [4.447, 4.672, 17.616], [0.615, 0.775, 21.207], [10.152, 9.401, 16.256], [1.65, 5.997, 19.576], [4.607, 4.26, 22.794], [8.467, 2.564, 18.029], [3.159, 9.204, 18.167], [5.896, 2.514, 23.168], [7.134, 9.503, 15.912], [0.611, 4.263, 21.218], [9.856, 7.766, 22.789], [8.303, 5.901, 17.304], [0.579, 4.293, 19.011], [3.456, 2.508, 23.223], [1.361, 7.853, 17.419], [9.826, 2.632, 19.48], [0.647, 9.517, 23.152], [4.73, 10.363, 17.365], [2.024, 9.513, 21.684], [0.614, 7.761, 21.207], [3.14, 0.766, 21.398], [3.457, 9.51, 23.21], [6.604, 5.994, 19.466], [0.476, 0.762, 19.073], [5.759, 4.133, 19.033], [1.081, 5.462, 15.098], [8.706, 6.021, 23.222], [9.859, 0.767, 22.792], [5.866, 0.773, 21.209], [2.02, 2.513, 21.697], [9.43, 6.564, 15.837], [5.895, 9.514, 23.156], [4.581, 2.346, 18.791], [7.272, 6.015, 21.694], [3.02, 2.376, 17.544], [8.387, 4.266, 21.414], [1.604, 3.754, 17.272], [3.457, 6.016, 23.22], [6.051, 7.937, 19.098], [7.274, 9.517, 21.692], [1.891, 2.591, 19.482], [9.845, 9.463, 19.024], [8.488, 9.804, 17.337], [9.75, 1.086, 17.497], [4.604, 7.76, 22.784], [2.019, 6.01, 21.696], [8.708, 9.516, 23.22], [4.695, 6.17, 16.311], [0.646, 6.017, 23.168], [7.272, 2.517, 21.699], [4.443, 7.563, 17.834], [9.652, 6.036, 18.902], [4.577, 9.471, 19.585], [7.02, 2.525, 19.598], [7.182, 4.17, 17.614], [7.231, 0.972, 17.642], [7.125, 9.63, 19.533], [1.777, 9.376, 19.619], [8.708, 2.515, 23.228], [5.895, 6.014, 23.161], [0.648, 2.512, 23.171], [3.136, 4.262, 21.411], [4.431, 10.016, 15.419], [9.434, 3.889, 12.959], [0.801, 7.972, 14.509], [6.642, 6.406, 16.005], [1.265, 9.477, 13.103], [6.836, 8.008, 15.087], [9.909, 5.935, 13.157], [5.04, 8.209, 14.971], [3.817, 6.865, 11.588], [8.205, 6.792, 12.285], [9.713, 4.113, 17.237], [1.349, 0.328, 14.137], [2.441, 4.693, 14.149], [2.108, 0.632, 17.838], [2.44, 1.634, 14.194], [3.663, 1.37, 15.546], [0.4, 3.852, 15.78], [9.636, 3.549, 14.618], [1.847, 3.147, 14.823], [7.799, 7.817, 17.923], [5.297, 9.157, 11.743]]}, "run_times": ["melt and quench of 2 cells with the learned potential PET-MAD, 64 runs (165 atoms): 2,051 to 6,573 s each on 4 vCPUs (AMD EPYC, Intel Xeon).", "r²SCAN relaxation, 127 runs (165 atoms): 98 to 1,062 s each on 16 vCPUs (AMD EPYC, Intel Xeon).", "HSE06 single point, 3 runs (165 atoms): 389 to 684 s each on 16 vCPUs (AMD EPYC)."]}